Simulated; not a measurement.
{"formula": "RbPoS3", "space_group": "P-1", "property": "effective masses", "method": {"name": "r²SCAN+rVV10 without spin–orbit coupling or phonons, as the bare bands' conductivity masses, averaged over each edge's carriers at 300 K", "program": "The DFT code and BoltzTraP2 26.3.1"}, "notes": ["A carrier's mass is the harmonic mean over directions.", "The distance to the next band is the least at one k-point, among the states within 0.1 eV of the edge.", "Spin–orbit coupling on its heavy atoms can change the masses markedly.", "Coordinates of k are in the reciprocal axes of the conventional cell.", "The remaining notes are on the crystal's structure and ground state.", "Nearly all the compounds of Po from which the hull is built are copies of like elements' compounds, so a missing competing phase is likelier than usual.", "The ground state's two gaps alone don't show whether spin–orbit coupling has inverted the bands.", "Without spin–orbit coupling, the gap in r²SCAN+rVV10 of a compound of Pb, Bi or Po can be far wider than the real one, as it is in PbTe and Bi₂Te₃.", "With spin–orbit coupling a gap in r²SCAN+rVV10 is usually too narrow, unless the bands are inverted, so it needn't be nearer the real one than the gap without."], "caution": "Some of these results are doubtful; see the notes after them.", "values": {"electron_mass_mₑ": 0.55, "electron_masses_by_direction_mₑ": {"at 10° from a": 0.24, "at 11° from the normal to the ac plane": 1.1, "at 18° from the normal to the ab plane": 3.4}, "electron_density_of_states_mass_mₑ": 1.2, "effective_density_of_conduction_states_at_300_K_per_cm3": 3.2e+19, "conduction_bottom_at": "zone-boundary point k = (−0.5, 0.5, 0.5)", "distance_to_the_next_conduction_band_eV": 0.87, "hole_mass_mₑ": 5.2, "hole_masses_by_direction_mₑ": {"at 8° from the normal to the ac plane": 2.6, "at 19° from the normal to the ab plane": 8.5, "at 5° from a": 15}, "hole_density_of_states_mass_mₑ": 8.9, "effective_density_of_valence_states_at_300_K_per_cm3": 6.7e+20, "valence_top_at": "zone-boundary point k = (0, 0, 0.5)", "distance_to_the_next_valence_band_eV": 0.2}, "structure": {"cell": {"a": 6.201, "b": 6.845, "c": 8.633, "alpha": 90.58, "beta": 113.43, "gamma": 116.24}, "sites": [["Rb", "2i", 0.1749, 0.5287, 0.3593], ["Po", "2i", 0.3535, 0.1916, 0.8892], ["S", "2i", 0.1806, 0.9941, 0.5519], ["S", "2i", 0.2218, 0.8074, 0.0453], ["S", "2i", 0.4636, 0.5695, 0.793]], "relaxed_in": "r²SCAN+rVV10", "starting_structure": "a guess, made by putting other elements into another crystal's structure, with its cell estimated from like compounds, by learned potentials and a fit to DFT's volumes"}, "ground_state": {"method": "r²SCAN+rVV10", "program": "dft", "energy_above_hull_meV_per_atom": 0, "magnetic_order": "none"}, "notes_on_the_results": {"notes": ["HSE06 puts the valence top at zone-boundary point k = (0.5, 0, 0), so the holes' masses may differ from these."], "on_the_method": {"known_error": "We have no test on bands as narrow as its holes', whose masses depend strongly on the functional, and whose real carriers often hop as small polarons."}}, "run_times": {"this_property": ["r²SCAN+rVV10 single point with band energies, 6 runs (10 atoms, 80 k-points): from 14 s (bands at 1 k-point) to 35 s (bands at 286 k-points) on 16 vCPUs (Intel Xeon), summing to 2.5 min.", "BoltzTraP2, band interpolation and Boltzmann transport (10 atoms, 3 bands, 616 irreducible k-points): 7 s on 4 vCPUs (Intel Xeon).", "Together these used 40 vCPU-minutes."]}}